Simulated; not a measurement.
{"formula": "Sc4CBi2N", "space_group": "P-3m1", "property": "optical response and colour of a metal", "method": {"name": "r²SCAN", "program": "dft", "known_error": "In our tests on 21 metals, its reflectance near 633 nm missed the measured one by 4 percentage points in the median, but by 19 to 28 in copper, TiN and AuAl₂, and in an earlier test by 38 in VN."}, "notes": ["The spectrum is that of independent particles, without local fields or spin–orbit coupling. The free electrons' damping isn't calculated, but taken as 0.1 eV. The transitions between bands are smeared by 0.1 eV, and their lifetimes, which would smooth peaks and dips, are left out.", "A reflectance is a flat surface's at normal incidence, and the colour is that of its mirror reflection in daylight. They and ε are means over polarisations. The film is free-standing and has that mean ε, and the sunlight is AM1.5G. The sphere is far smaller than the wavelength, and a value for a range is a mean over photon energy.", "The lowest plasmon is taken as the first energy at which ε₁ rises through zero with an ε₂ under 2, or under 5 if that zero is sharp. The strongest peak of energy loss can lie far higher. Over 8 eV ε₁ often grazes zero, so the plasmon can be many eV wide, and another zero could have counted. Its energy hasn't been tested against measurement."], "values": {"unscreened_plasma_energy_of_free_electrons_eV": 4.69, "least_unscreened_plasma_energy_over_polarisations_eV": 1.41, "polarisation_of_plasmon_and_onset": "across c", "lowest_plasmon_eV": 14.12, "interband_onset_eV": null, "reflectance_percent": {"450 nm": 48, "550 nm": 50, "633 nm": 57, "650 nm": 57}, "permittivity_at_633_nm": {"ε1": 0.17, "ε2": 12}, "interband_ε2": {"0.5 eV": 41, "0.75 eV": 40, "1 eV": 33, "1.25 eV": 25, "1.5 eV": 14, "2 eV": 12, "3 eV": 11, "5 eV": 8.9}, "colour_CIELAB": {"L*": 77, "a*": 4, "b*": 4, "C*": 6}, "sunlight_absorbed_by_an_opaque_piece_percent": 42, "daylight_through_a_10_nm_film_percent": 35, "width_of_hyperbolic_range_eV": 0.37, "absorption_of_a_small_sphere_in_water_um2_per_um3": {"400 to 700 nm": 19, "700 to 1350 nm": 4.0}, "mean_interband_ε2_from_800_to_2500_nm": 31}, "structure": {"cell": {"a": 3.415, "c": 14.471}, "sites": [["Sc", "2d", "1/3", "2/3", 0.0815], ["Sc", "2d", "1/3", "2/3", 0.4219], ["C", "1a", 0, 0, 0], ["Bi", "2d", "1/3", "2/3", 0.7467], ["N", "1b", 0, 0, 0.5]], "relaxed_in": "r²SCAN", "starting_structure": "a calculated one from the Open Quantum Materials Database"}, "ground_state": {"method": "r²SCAN", "program": "dft", "energy_above_hull_meV_per_atom": 117, "magnetic_order": "none"}, "notes_on_the_results": {"notes": ["The free electrons' plasma energy is 4.69 eV (5.7 across c and 1.4 along c). The plasmon is given for light polarised across c, where the crystal conducts best. That polarisation's ε₁ first rises through zero at 3.71 eV, but with an ε₂ of 6.8 that is too damped to count as a plasmon. The lowest zero that is sharp, or has little loss, is the plasmon at 14.12 eV.", "Up to 8 eV, the mean ε₂ of the transitions between bands has local peaks of 12 at 4.5 eV and 6.2 at 7.4 eV. For light polarised across c, the ε₂ of the transitions between bands is already over 1 at 0.3 eV, the lowest energy that is looked at, so no onset is given. A clear window, in which it stays under 1 just above the plasmon, is looked for only where the plasmon lies under 5 eV.", "At 633 nm, by axis, ε is −8.7 + 12i across c and 18 + 11i along c. Depending on the polarisation, it reflects 64% across c and 43% along c, a contrast of 21 points.", "Between 0.5 and 5 eV, a small sphere of it in water absorbs with its most prominent peak at 3.24 eV, where its cross-section for each volume is 38 μm² per μm³ and ε is −2.1 + 6.9i for the polarisation that absorbs most. By 5 eV that cross-section has risen further, to 61. The sphere's plasmon needs ε₁ near −3.5 and a small ε₂.", "From 1.39 eV to 1.76 eV the crystal is hyperbolic: ε₁ is negative for one polarisation and positive for another, and in both larger in size than ε₂. The loss matters least at 1.52 eV, where ε is −21 + 19i across c and 11 + 6.3i along c. Its lower end is set by the negative ε₁, and just beyond it ε is −26 + 27i across c. Its upper end is set by the negative ε₁, and just beyond it ε is −13 + 13i across c."]}, "run_times": {"this_property": ["r²SCAN single point with independent-particle optics (8 atoms, 441 k-points, 107 bands, k·p interpolation between the k-points): 52 s on 4 vCPUs (AMD EPYC)."]}}